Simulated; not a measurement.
{"formula": "DyAl3Cl12", "space_group": "P3_112", "property": "effective masses", "method": {"name": "r²SCAN+rVV10 without spin–orbit coupling or phonons, as the bare bands' conductivity masses, averaged over each edge's carriers at 300 K", "program": "Our DFT code and BoltzTraP2 26.3.1"}, "notes": ["A carrier's mass is the harmonic mean over directions.", "The distance to the next band is the least at one k-point, among the states within 0.1 eV of the edge.", "A density-of-states mass gives the effective density of states at 300 K, and can lie under the conductivity mass where a band isn't parabolic.", "Real 4f levels, which are left out, can lie within the gap, and then take the place of a band edge.", "Values are capped at 50 mₑ. A heavier mass is only rough, and the interpolation's noise can make it far too light.", "The remaining notes are on the crystal's structure and ground state.", "Dy is calculated as trivalent, with its 4f electrons held in the core, so their moment and levels are left out. Its PAW file is pslibrary's, regenerated with an added f projector that was set by agreement with VASP.", "The gap in r²SCAN+rVV10 is usually too narrow, but the 4f levels that are left out, above all Pr's and Tb's, can really lie inside a wide gap, and make the real one narrower still."], "caution": "Some of these results are doubtful; see the notes after them.", "values": {"electron_mass_mₑ": "over 50", "electron_masses_by_direction_mₑ": {"in the ab plane": "over 50", "along c": 28}, "electron_density_of_states_mass_mₑ": 12, "effective_density_of_conduction_states_at_300_K_per_cm3": 1.1e+21, "conduction_bottom_at": "Γ", "distance_to_the_next_conduction_band_eV": 0.0, "hole_mass_mₑ": 39, "hole_masses_by_direction_mₑ": {"in the ab plane": 30, "along c": "over 50"}, "hole_density_of_states_mass_mₑ": 14, "effective_density_of_valence_states_at_300_K_per_cm3": 1.3e+21, "valence_top_at": "Γ", "distance_to_the_next_valence_band_eV": 0.0}, "structure": {"cell": {"a": 10.331, "c": 15.305}, "sites": [["Dy", "3a", 0.1689, 0.8311, "1/3"], ["Al", "3b", 0.9286, 0.0714, "5/6"], ["Al", "6c", 0.0305, 0.4434, 0.2653], ["Cl", "6c", 0.0092, 0.1754, 0.5147], ["Cl", "6c", 0.0208, 0.4775, 0.6087], ["Cl", "6c", 0.1589, 0.3401, 0.2846], ["Cl", "6c", 0.1616, 0.5028, 0.8041], ["Cl", "6c", 0.2796, 0.1297, 0.3849], ["Cl", "6c", 0.5007, 0.1808, 0.8753]], "relaxed_in": "r²SCAN+rVV10", "starting_structure": "a measured one from the Crystallography Open Database"}, "ground_state": {"method": "r²SCAN+rVV10", "program": "our DFT code", "energy_above_hull_meV_per_atom": 39, "magnetic_order_without_4f_moments": "none"}, "notes_on_the_results": {"notes": ["Electrons, whose edge lies at Γ: 140 mₑ in the ab plane and 28.3 along c, with a harmonic mean of 60. Their density-of-states mass, with all bands and valleys, is 12.5 mₑ. At the edge's own wavevector, the next band lies 0.06 eV higher. Among the states within 0.1 eV of the edge, that vertical distance falls to zero.", "Holes, whose edge lies at Γ: 30.1 mₑ in the ab plane and 95 along c, with a harmonic mean of 39.0. Their density-of-states mass, with all bands and valleys, is 14.2 mₑ. At the edge's own wavevector, the next band lies 0.03 eV lower. Among the states within 0.1 eV of the edge, that vertical distance falls to zero.", "The interpolation failed our checks on a uniform k-mesh of 48 points, so these masses are from one of 144, with any finer points near the band edges.", "The remaining notes are on the crystal's structure and ground state.", "Its volume ends 5% smaller than in the measured structure from which it began. The calculation leaves out thermal and zero-point expansion."], "on_the_method": {"known_error": "We have no test on bands as narrow as its electrons' and holes', whose masses depend strongly on the functional, and whose real carriers often hop as small polarons."}}, "run_times": {"this_property": ["Our DFT code, r²SCAN+rVV10 single point with band energies, 8 runs (48 atoms, 12 k-points): from 23 s (bands at 9 k-points) to 7.1 min (bands at 320 k-points) on 16 vCPUs, summing to 24 min.", "BoltzTraP2, band interpolation and Boltzmann transport, 2 runs (48 atoms, 18 bands): 4 s (22 irreducible k-points) and 4 s (88 irreducible k-points) on 4 vCPUs (AMD EPYC).", "Together these used 6.4 vCPU-hours."]}}